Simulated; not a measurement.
{"formula": "Cs2SnP2Se6", "space_group": "P2_1/c", "property": "relaxed structure and ground state", "method": {"name": "HSEsol", "program": "dft", "in_general": "The crystal is relaxed with density functional theory in a plane-wave PAW code, using HSEsol, a hybrid of PBEsol with a quarter of exact exchange at short range, with spin. DFT starts from a learned potential's guess (PET-MAD or PET-OMat) where that lies near the starting structure, and from the starting structure too where the guess goes far. A few collinear magnetic orders are tried wherever a moment survives, and the relaxation keeps the starting symmetry unless such an order lowers it. All this is at 0 K, for perfectly ordered crystals, without zero-point energy, spin–orbit coupling, a Hubbard U or long-range dispersion forces. Here r²SCAN relaxes each crystal first and searches its magnetic orders. HSEsol then relaxes it again on a coarser k-mesh, and its energy is corrected to the usual mesh by the change that r²SCAN shows between the two. In HSE06, where we tested it, that leaves an error of about 2 meV per atom in an insulator, and up to 20 in a metal. Where both functionals give a crystal no moments and a gap of over 0.15 eV, and r²SCAN shows that the coarser mesh displaces its structure, that is corrected in the same way.", "caveats": ["HSEsol keeps HSE06's screening length, which HSE06's authors chose partly by its agreement with 13 solids' measured band gaps, and this crystal may have been among them."]}, "structure": {"cell": {"a": 10.073, "b": 12.828, "c": 11.282, "beta": 94.52}, "sites": [["Cs", "4e", 0.1178, 0.1645, 0.108], ["Cs", "4e", 0.3414, 0.656, 0.8406], ["Sn", "4e", 0.2857, 0.0266, 0.7247], ["P", "4e", 0.0156, 0.0404, 0.414], ["P", "4e", 0.4665, 0.5779, 0.4647], ["Se", "4e", -0.0027, 0.58, 0.7765], ["Se", "4e", 0.1557, 0.6456, 0.113], ["Se", "4e", 0.2049, 0.1165, 0.4307], ["Se", "4e", 0.2484, 0.5599, 0.4415], ["Se", "4e", 0.465, 0.1958, 0.9113], ["Se", "4e", 0.4613, 0.0933, 0.2106]], "relaxed_in": "HSEsol", "starting_structure": "a measured one from the Crystallography Open Database", "before_relaxation": {"space_group": "P2_1/c", "cell": {"a": 10.23, "b": 12.99, "c": 10.95, "beta": 94.53}, "sites": [["Cs", "4e", 0.114, 0.1658, 0.0978], ["Cs", "4e", 0.3426, 0.6563, 0.8407], ["Sn", "4e", 0.2774, 0.0184, 0.7303], ["P", "4e", 0.022, 0.0396, 0.4123], ["P", "4e", 0.4707, 0.5792, 0.4663], ["Se", "4e", 0.0004, 0.5792, 0.7695], ["Se", "4e", 0.1366, 0.6526, 0.1178], ["Se", "4e", 0.2126, 0.1068, 0.4346], ["Se", "4e", 0.2551, 0.5718, 0.4591], ["Se", "4e", 0.4426, 0.1911, 0.9076], ["Se", "4e", 0.4643, 0.094, 0.217]]}}, "values": {"volume_Å3_per_atom": 33.03, "density_g_per_cm3": 4.21, "formation_energy_eV_per_atom": -0.688, "band_gap_eV": 2.75, "least_direct_gap_eV": 2.75, "magnetic_order": "none"}, "measured": ["Measured at 293 K: a = 10.230 Å, b = 12.990 Å, c = 10.950 Å and β = 94.53° (Haynes et al., Journal of the American Chemical Society, 2017; COD 4131436). The relaxed volume is 0.2% larger. In the measured cell, the relaxed fractional coordinates put every atom within 0.26 Å of its measured place. One Cs atom's nearest Sn in the measured crystal lies at 4.40 Å, and in the relaxed one those two lie 4.22 Å apart. Either the calculation or the measurement may be at fault, since published coordinates are often much less sure than the cell."], "notes_on_the_results": {"notes": ["Relaxed Cs₂SnP₂Se₆: space group P2_1/c, 44 atoms in the primitive cell, 33.03 Å³ per atom, 4.21 g/cm³", "Neighbours: Cs1 has 11 Se at 3.60 to 4.53 Å and 1 Sn at 4.47 Å [1 more Se at 5.03 Å]. Cs2 has 9 Se at 3.61 to 3.98 Å [1 more Se at 4.69 Å]. Sn has 5 Se (4 at 2.74 to 3.02 and 1 at 3.44 Å) [1 more Se at 3.54 Å]. P1 and P2 have 3 Se at 2.14 to 2.20 Å and 1 P at 2.24 Å. Se1 has 1 P at 2.19 Å, 1 Sn at 2.93 Å (P–Se–Sn 82°) and 4 Cs (3 at 3.62 to 3.91 and 1 at 4.53 Å). Se2 has 1 P at 2.19 Å, 1 Sn at 2.81 Å (P–Se–Sn 85°) and 4 Cs at 3.72 to 4.35 Å. Se3 has 1 P at 2.14 Å and 3 Cs (1 at 3.60, 1 at 3.73 and 1 at 3.92 Å). Se4 and Se6 have 1 P at 2.17 to 2.20 Å, 1 Sn at 2.74 to 3.02 Å (P–Se–Sn 81 to 87°) and 3 Cs at 3.68 to 3.95 Å. Se5 has 1 P at 2.14 Å, 1 Sn at 3.44 Å and 3 Cs (1 at 3.61, 1 at 3.79 and 1 at 4.31 Å). The shortest Sn–P distance is 3.41 Å and Cs–P 3.86 Å.", "Formation energy: −0.688 eV per atom, from bcc Cs (space group Im-3m), grey Sn (space group Fd-3m), black P (space group Cmce; measured enthalpies usually start from red P or else from white P, which lies higher) and trigonal Se (space group P3_121).", "Magnetism: no moments.", "r²SCAN had relaxed the crystal to 34.68 Å³ per atom.", "Band gap (HSEsol): 2.75 eV, direct, at Γ. On this structure r²SCAN's gap is 2.32 eV, and direct."]}, "run_times": {"this_calculation": ["The learned potential PET-MAD, first guess at the structure, which DFT may not use (44 atoms): 12 s on 4 vCPUs (AMD EPYC).", "r²SCAN single point, 3 runs (44 atoms): from 24 s (36 k-points) to 33 s (8 k-points, spin-polarised) on 16 vCPUs (AMD EPYC), summing to 88 s.", "r²SCAN single point (44 atoms, 4 k-points): 27 s on 4 vCPUs (AMD EPYC).", "r²SCAN relaxation (44 atoms, 8 k-points, 9 steps): 70 s on 16 vCPUs (AMD EPYC).", "HSEsol relaxation (44 atoms, 4 k-points, 6 steps): 25 min on 32 vCPUs (AMD EPYC).", "r²SCAN single point with band energies, 3 runs (44 atoms, 8 k-points): from 20 s (bands at 11 k-points) to 40 s (bands at 28 k-points) on 16 vCPUs (AMD EPYC), summing to 87 s.", "HSEsol single point with band energies (44 atoms, 4 k-points, bands at 2 k-points): 14 min on 32 vCPUs (AMD EPYC).", "Together these used 22 vCPU-hours."]}}